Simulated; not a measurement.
{"formula": "FeTaO4", "space_group": "Pnc2", "property": "band gap", "method": {"name": "HSE06, without phonons or spin–orbit coupling, but for the values that name the coupling", "program": "dft", "known_error": "In our tests on 44 magnetic insulators of 3d metals, HSE06 missed the measured gap, mostly an edge of absorption, by 0.7 eV on average, and was usually too wide."}, "notes": ["HSE06's band edges were sought on its k-mesh, at points where the ground state's bands lie at or near their edges, and where its own levels pointed to a narrower gap. So a place that symmetry doesn't fix is usually taken from those bands, and is only rough.", "Excitations within a partly filled d shell can absorb light far below this gap.", "That is with the moments along c, and is only an estimate, since a magnet's band edges may be other states in the two methods.", "Coordinates of k are in the reciprocal axes of the conventional cell.", "The remaining notes are on the crystal's structure and ground state.", "r²SCAN+U can choose the wrong magnetic order, or give one to a crystal that really has none."], "structure": {"cell": {"a": 5.005, "b": 4.666, "c": 5.624}, "sites": [["Fe", "2a", 0, 0, 0], ["Ta", "2b", 0.5, 0, 0.3474], ["O", "4c", 0.1775, 0.2245, 0.2809], ["O", "4c", 0.3361, 0.7297, 0.5546]], "relaxed_in": "r²SCAN+U (U = 2.5 eV on Fe)", "starting_structure": "a calculated one from the Alexandria database"}, "values": {"band_gap_eV": 3.74, "gap_type": "indirect", "valence_top_at": "near k = (0.19, 0.24, 0)", "conduction_bottom_at": "near k = (0.19, 0.07, 0.5)", "least_direct_gap_eV": 3.78, "least_direct_gap_at": "near k = (0.19, 0.24, 0)", "band_gap_with_spin_orbit_eV": 3.74, "sizes_of_the_largest_moments_within_atomic_spheres_μB": {"Fe": 4.04}}, "measured": ["Measured on FeTaO4 (P42/mnm): ordered moment 2.96 μB (for Fe, 77 K)."], "ground_state": {"method": "r²SCAN+U", "program": "dft", "energy_above_hull_meV_per_atom": 13, "band_gap_eV": 2.72, "band_gap_with_spin_orbit_eV": 2.72, "magnetic_order": "antiferromagnetic"}, "notes_on_the_results": {"notes": ["Spin–orbit coupling doesn't change the gap in r²SCAN+U on this structure, and so is taken not to change HSE06's.", "The remaining notes are on the crystal's structure and ground state.", "The crystal lies 13 meV per atom above another structure of this formula, one from the Materials Project in space group P2/c."]}, "run_times": {"this_property": ["HSE06 single point with band energies (12 atoms, 54 k-points, bands at 11 k-points, spin-polarised): 24 s on 16 vCPUs (AMD EPYC)."]}}